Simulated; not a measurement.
{"step": "cyclo[CH(O)CHCHCHCH]* → CHCHCHCHCHO*", "face": "Ru(0001)", "about": "Part of a network of reactions for the thermal atomic layer deposition of Ru on itself. The slab was cut from the crystal at rev-vdW-DF2's lattice (a = 2.711, c = 4.276 Å), and is 6.4 Å thick, with its lowest 50% of atoms held. In rev-vdW-DF2's tests of this slab with Cl, CO and an adatom, a finer k-mesh than the energies' moved an energy of adsorption by up to 0.01 eV (0.5%), a wider cell (where the site was the same) by 0.01 eV (0.6%), and more held layers by 0.07 eV (3.3%), where the percentages are of those energies' mean size.", "method": "Plane-wave PAW DFT in our DFT code. rev-vdW-DF2 made the structures and vibrations, from starts that learned potentials proposed, and r²SCAN+rVV10, optB88-vdW and RPBE are single points on those structures. optB88-vdW is close kin to rev-vdW-DF2, so their agreement shows little, and RPBE has no dispersion, so it binds large fragments too weakly. A star marks what is adsorbed. Each fragment is alone in its cell on a clean face, where a film that grows is crowded and rough. Energies are electronic, with no zero-point energy unless they say so. The slab is Ru64, with its lowest 32 atoms held, in a cell of 1.02 nm² by 22.5 Å, with a dipole correction. Its k-mesh is 2×2 shifted for structures and 3×3 shifted for energies, which are extrapolated from a Gaussian smearing of 0.2 eV. Each energy had a search for lower electronic states. rev-vdW-DF2's also tested for a magnet, and the other methods have spin only where it found one. Wavenumbers are with the slab held still, so by the reduced mass the stretch of a bond to one of its atoms is too low, by up to about half where that atom is much the lighter. Reactants and products are each at their lowest found, and apart, from runs that aren't among those timed here. Atoms count as bonded within 1.22 times the sum of their covalent radii plus 0.1 Å, and hollows of different stacking aren't told apart.", "search": "The learned potential PET-MAD began 18 scans and 40 guesses with the bonds half made, and refined the lowest, which it also tried at 24 other places. Another learned potential climbed from 32 copies of the lowest tops. DFT tried 2 of the lowest paths, and a lower one may exist. Moves between sites and conformers are taken to be faster than the step. One calculator jumped between all these structures, which is the likely cause of any warning on its trajectory's energy.", "known_errors": ["Against 15 barriers of small molecules on Ru, Rh, Ir and NiAl, derived from measurements (three are those of functionals that match molecular beams, one of them RPBE), the mean absolute error was 0.41 eV (46% of the mean size) in rev-vdW-DF2, 0.50 (55%) in r²SCAN+rVV10, 0.35 (39%) in optB88-vdW and 0.16 (18%) in RPBE. On average rev-vdW-DF2 put the 7 from the gas 0.56 eV (77%) too low, the 5 splittings on the surface 0.29 eV (31%) too low and the 3 recombinations 0.28 eV (22%) too high. In rev-vdW-DF2, 29 differences between them of over 0.2 eV (0.87 on average) were 58% off, and 86% had the right sign. So rev-vdW-DF2 missed our pass mark (0.2 eV and 25%, with differences under 50% off and 85% right in sign). RPBE met it. Trends between faces are barely tested. No measured case had a halogen, a precursor or a large ligand, or was on Mo or a silicide.", "A random 162 steps were searched again on PET-MAD alone, about three times as hard and from another seed. In rev-vdW-DF2 its top was over 0.1 eV lower (about 14% of a typical barrier) in 24, and that much higher in 11. Only 10 of the lower ones were converged saddles that lead to the products, and those were at most 0.5 eV lower.", "As a test of the program alone, VASP made r²SCAN+rVV10 single points on the same structures for 1099 steps of smaller fragments without spin. Its barriers differed from our DFT code's by a mean 0.004 eV (0.6% of their mean size), and by at most 0.03."], "outcome": "The top is a saddle that was converged on DFT's forces, with a negative curvature along its mode. DFT relaxations from its two sides gave the structures before and after it. Those could stop at 0.05 eV/Å, so either may be a shelf and no true minimum.", "top_above_the_reactants_eV": {"rev-vdW-DF2": 0.63, "r²SCAN+rVV10": 0.62, "optB88-vdW": 0.69, "RPBE": 0.77, "range": "0.15 eV, 22% of their mean size (0.07 eV without RPBE)"}, "reaction_energy_eV": {"rev-vdW-DF2": -0.54, "r²SCAN+rVV10": -0.67, "optB88-vdW": -0.47, "RPBE": -0.43, "range": "0.24 eV, 45% of their mean size (0.20 eV without RPBE)", "signs": "agree"}, "rates": {"about": "By transition-state theory, at kT/h over the highest in free energy of the top and the two sides, with no tunnelling, diffusion or count of equivalent paths. Where two fragments meet, a constant is per site, and is to be multiplied by both coverages. The adsorbate's atoms vibrate harmonically on a rigid slab, with imaginary modes and those under 50 cm⁻¹ raised to that, which understates the entropy of what is loosely bound.", "°C": [200, 300, 400], "forward": {"rev-vdW-DF2_zero_point_change_to_the_top_eV": -0.08, "rev-vdW-DF2_prefactor_over_the_top_at_300_°C_per_s": "6.3e+12", "log10_rate_constant_per_s": {"rev-vdW-DF2": [6.8, 7.9, 8.7], "r²SCAN+rVV10": [7.0, 8.0, 8.8], "optB88-vdW": [6.2, 7.4, 8.3], "RPBE": [5.3, 6.7, 7.7], "range": [1.7, 1.3, 1.1], "range_without_RPBE": [0.8, 0.6, 0.5]}}, "backward": {"rev-vdW-DF2_zero_point_change_to_the_top_eV": 0.02, "rev-vdW-DF2_prefactor_over_the_top_at_300_°C_per_s": "5.2e+12", "log10_rate_constant_per_s": {"rev-vdW-DF2": [0.0, 2.2, 3.8], "r²SCAN+rVV10": [-1.2, 1.2, 2.9], "optB88-vdW": [0.1, 2.3, 3.9], "RPBE": [-0.3, 2.0, 3.6], "range": [1.3, 1.1, 1.0], "range_without_RPBE": [1.3, 1.1, 1.0]}}}, "in_rev-vdW-DF2": {"apart": {"cyclo[CH(O)CHCHCHCH]*": "O to 1 Ru; C to 1 Ru (×3); C to 2 Ru", "CHCHCHCHCHO*": "C to 3 Ru; C to 1 Ru (×3); C to 2 Ru; H to 1 Ru; O to 1 Ru"}, "along_the_path": {"before": {"eV_against_the_top_on_the_structures_mesh": -0.58, "parting_C2–C10_Å": 1.53, "bonded": "O to 2 Ru; C to 1 Ru (×4)"}, "top": {"eV_against_the_top_on_the_structures_mesh": 0.0, "parting_C2–C10_Å": 1.91, "bonded": "O to 1 Ru; C to 1 Ru (×4); C to 2 Ru"}, "after": {"eV_against_the_top_on_the_structures_mesh": -1.0, "parting_C2–C10_Å": 2.61, "bonded": "O to 2 Ru; C to 1 Ru (×4); C to 3 Ru; H to 1 Ru"}}, "at_the_top": {"bonds_to_the_slab_Å": {"O1–Ru(s)": [2.14], "C2–Ru(s)": [2.42], "C4–Ru(s)": [2.19], "C6–Ru(s)": [2.31], "C8–Ru(s)": [2.13], "C10–Ru(s)": [2.17, 2.27]}, "own_bonds_Å": {"O1–C2": 1.39, "C2–C4": 1.5, "C4–C6": 1.42, "C6–C8": 1.47, "C2–C10": 1.91, "C8–C10": 1.46}, "bader_charge_e": -0.88, "bader_charges_e": {"O1": -1.0, "C2": 0.5, "C4": -0.11, "C6": -0.11, "C8": -0.1, "C10": -0.32}, "work_function_eV": {"clean": 5.3, "with_it": 4.37}, "d_band_centre_of_the_bonded_atoms_when_clean_eV": -1.46, "largest_move_of_a_slab_atom_Å": 0.13, "wavenumbers_cm-1": "352i 110 126 141 294 322 377 418 430 508 543 595 721 768 771 855 890 913 947 969 1021 1049 1106 1127 1246 1275 1308 1367 2887 2892 3044 3051 3072", "structure_Å": "O1 0.00 0.00 1.74; C2 -0.82 1.00 2.26; H3 -1.19 0.67 3.25; C4 -0.18 2.35 2.20; H5 0.81 2.46 2.66; C6 -1.13 3.41 2.20; H7 -0.92 4.40 2.61; C8 -2.51 2.92 2.12; H9 -3.28 3.36 2.76; C10 -2.58 1.52 1.73; H11 -3.34 0.90 2.23; Ru(s) 1.10 0.58 0.00; Ru(s) -1.61 0.62 0.01; Ru(s) -0.22 3.01 0.11; Ru(s) -2.99 2.99 0.04"}}, "run_times": ["a search for a fragment's poses with the learned potential PET-MAD (75 atoms): 226 s on 16 vCPUs (AMD EPYC).", "a search for a step's saddles with the learned potential PET-MAD (75 atoms): 946 s on 16 vCPUs (AMD EPYC).", "rev-vdW-DF2 search for a saddle and its ends in our DFT code, with the learned potential PET-MAD choosing the steps (75 atoms): 437 s on 16 vCPUs (AMD EPYC).", "rev-vdW-DF2 relaxation of a slab in our DFT code (64 atoms): 29 s on 16 vCPUs (AMD EPYC).", "rev-vdW-DF2 single point on a slab in our DFT code, with a search for lower electronic states, 3 runs (64 to 75 atoms): 16 to 310 s each on 16 vCPUs (AMD EPYC).", "r²SCAN+rVV10 single point on a slab in our DFT code, with a search for lower electronic states, 2 runs (64 to 75 atoms): 126 to 130 s each on 16 vCPUs (AMD EPYC).", "optB88-vdW single point on a slab in our DFT code, with a search for lower electronic states, 2 runs (64 to 75 atoms): 32 to 44 s each on 16 vCPUs (AMD EPYC).", "RPBE single point on a slab in our DFT code, with a search for lower electronic states, 2 runs (64 to 75 atoms): 24 to 34 s each on 16 vCPUs (AMD EPYC).", "searches for saddles and their ends with a learned potential, and not DFT (75 atoms): 20 s on one shared H100.", "rev-vdW-DF2 force constants of an adsorbate by finite differences in our DFT code, 2 runs (75 atoms): 332 to 516 s each on 16 vCPUs (AMD EPYC)."]}